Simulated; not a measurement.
{"formula": "ScAg", "space_group": "Pm-3m", "property": "relaxed structure and ground state", "method": {"name": "PBEsol", "program": "VASP 6.6.1", "in_general": "The crystal is relaxed with density functional theory in VASP, a plane-wave PAW code, using PBEsol, a GGA functional, with spin. DFT starts from a learned potential's guess (PET-MAD or PET-OMat) where that lies near the starting structure, and from the starting structure too where the guess goes far. A few collinear magnetic orders are tried wherever a moment survives, and the relaxation keeps the starting symmetry unless such an order lowers it. All this is at 0 K, for perfectly ordered crystals, without zero-point energy, spin–orbit coupling, a Hubbard U or long-range dispersion forces. VASP gives the energies, forces and stresses, and our own optimiser moves the atoms and the cell, with the stress corrected for the finite cutoff."}, "values": {"volume_Å3_per_atom": 19.34, "density_g_per_cm3": 6.56, "formation_energy_eV_per_atom": -0.309, "band_gap_eV": 0.0, "magnetic_order": "none"}, "structure": {"cell": {"a": 3.382}, "sites": [["Sc", "1a", 0, 0, 0], ["Ag", "1b", 0.5, 0.5, 0.5]], "relaxed_in": "PBEsol", "starting_structure": "a measured one from the Crystallography Open Database", "before_relaxation": {"space_group": "Pm-3m", "cell": {"a": 3.412}, "sites": [["Sc", "1a", 0, 0, 0], ["Ag", "1b", 0.5, 0.5, 0.5]]}}, "measured": ["Measured at an unlisted temperature: a = 3.412 Å (Transactions of the Metallurgical Society of AIME 224, 1082, 1962; COD 1509537). The relaxed volume is 2.6% smaller."], "notes_on_the_results": {"notes": ["Relaxed ScAg: space group Pm-3m, 2 atoms in the primitive cell, 19.34 Å³ per atom, 6.56 g/cm³", "Neighbours: Sc has 8 Ag at 2.93 Å and 6 Sc at 3.38 Å. Ag has 8 Sc at 2.93 Å and 6 Ag at 3.38 Å.", "Formation energy: −0.309 eV per atom, from hcp Sc (space group P6_3/mmc) and fcc Ag (space group Fm-3m).", "Magnetism: no moments. No lower state came from starting with parallel or opposed spins.", "Band gap (PBEsol): none, so it is a metal. The density of states at the Fermi level, averaged over about 0.1 eV, is 0.76 per eV per atom."]}, "run_times": {"this_calculation": ["VASP, PBEsol single point, 7 runs (light settings): from 9 s (2 atoms, 11×11×11 k-mesh) to 38 s (4 atoms, 512 k-points, spin-polarised) on 16 vCPUs, summing to 2.3 min.", "The learned potential PET-OMat, finite-difference Hessian to precondition DFT's relaxation, 2 runs (2 atoms): 6 to 14 s each on 4 vCPUs.", "VASP, PBEsol relaxation, 2 runs (2 atoms, 3 steps): 23 s (1,372 k-points) and 33 s (2,916 k-points) on 16 vCPUs.", "VASP, PBEsol single point with band energies (2 atoms, 1,024 k-points, bands at 118 k-points): 15 s on 16 vCPUs (Intel Xeon).", "Together these used 57 vCPU-minutes."]}}